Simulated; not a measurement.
{"formula": "Cu3Si", "space_group": "Cmmm", "property": "electric field gradients and quadrupole couplings", "method": {"name": "r²SCAN", "program": "dft", "known_error": "In our tests on 74 crystals, 83 quadrupole couplings of various elements lay typically 10% from the measured ones, and within 25% four times in five, though small ones can be far off."}, "notes": ["The gradients are for atoms at rest. Vzz is the tensor's principal value of largest size. A coupling is the size of eQVzz/h, for the isotope's tabulated quadrupole moment Q (Stone, IAEA, INDC(NDS)-0833, 2021). A site's number counts its element's sites in the structure's order."], "caution": "Some of these results are doubtful; see the notes after them.", "values": {"sites": {"Cu1": {"Vzz_1e21_V_per_m2": 2.1, "asymmetry": 0.55, "Vzz_axis": "along a (towards a neighbouring Si)", "isotope": "63Cu", "quadrupole_coupling_size_MHz": 11.2, "highest_NQR_line_MHz": 5.86}, "Cu2": {"Vzz_1e21_V_per_m2": -4.33, "asymmetry": 0.6, "Vzz_axis": "at 32° to its shortest bond (to Cu)", "isotope": "63Cu", "quadrupole_coupling_size_MHz": 23.0, "highest_NQR_line_MHz": 12.2}, "Si": {"Vzz_1e21_V_per_m2": 1.95, "asymmetry": 0.61}}}, "structure": {"cell": {"a": 5.036, "b": 7.008, "c": 2.648}, "sites": [["Cu", "2a", 0, 0, 0], ["Cu", "4f", 0.25, 0.25, 0.5], ["Si", "2b", 0.5, 0, 0]], "relaxed_in": "r²SCAN", "starting_structure": "a calculated one from the Alexandria database"}, "ground_state": {"method": "r²SCAN", "program": "dft", "energy_above_hull_meV_per_atom": 92, "magnetic_order": "none"}, "notes_on_the_results": {"notes": ["By Löwdin's projections, Cu1's d orbitals hold 9.77 electrons, and dxy + dx²−y² − (dxz + dyz)/2 − dz² is +0.06, with z along the axis of Vzz; Cu2's d orbitals hold 9.73 electrons, and dxy + dx²−y² − (dxz + dyz)/2 − dz² is −0.06, with z along the axis of Vzz. These counts move charge from anions to cations, so they compare only between sites with like neighbours, and to about 0.03 electron. A positive imbalance makes Vzz more positive, but uneven p orbitals, which aren't counted, often outweigh it.", "At Si, a coarser mesh of k-points may change the gradient by up to a quarter, or by 0.04 × 10²¹ V/m² where it is small.", "The remaining notes are on the crystal's structure and ground state.", "Another structure of this formula, one built by analogy in space group Pmmn, lies 80 meV per atom below the crystal."]}, "run_times": {"this_property": ["r²SCAN single point with electric field gradients, 2 runs (4 atoms): 15 s (8,192 k-points) and 28 s (20,328 k-points) on 16 vCPUs (AMD EPYC).", "r²SCAN single point (4 atoms, 4,394 k-points): 32 s on 4 vCPUs (AMD EPYC).", "Together these used 14 vCPU-minutes."]}}